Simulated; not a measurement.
{"formula": "TlCr(SO4)2", "space_group": "P-3", "property": "band gap", "method": {"name": "HSE06, without phonons or spin–orbit coupling, but for the values that name the coupling", "program": "dft", "known_error": "In our tests on 44 magnetic insulators of 3d metals, HSE06 missed the measured gap, mostly an edge of absorption, by 0.7 eV on average, and was usually too wide."}, "notes": ["The least direct gap is taken within one spin.", "HSE06's band edges were sought on its k-mesh, at points where the ground state's bands lie at or near their edges, and where its own levels pointed to a narrower gap. So a place that symmetry doesn't fix is usually taken from those bands, and is only rough.", "Excitations within a partly filled d shell can absorb light far below this gap.", "That is with the moments along c, and is only an estimate, since a magnet's band edges may be other states in the two methods.", "Coordinates of k are in the reciprocal axes of the conventional cell.", "The remaining notes are on the crystal's structure and ground state.", "r²SCAN+U can choose the wrong magnetic order, or give one to a crystal that really has none."], "caution": "The crystal's structure or ground state is in some doubt; see the notes after the results.", "values": {"band_gap_eV": 4.84, "gap_type": "indirect", "valence_top_at": "K", "conduction_bottom_at": "near k = (0.16, 0.16, 0.2)", "least_direct_gap_eV": 4.88, "least_direct_gap_at": "near k = (0.18, 0.37, 0.04)", "band_gap_with_spin_orbit_eV": 4.83, "sizes_of_the_largest_moments_within_atomic_spheres_μB": {"Cr": 2.47}}, "structure": {"cell": {"a": 4.792, "c": 8.39}, "sites": [["Tl", "1a", 0, 0, 0], ["Cr", "1b", 0, 0, 0.5], ["S", "2d", "1/3", "2/3", 0.3005], ["O", "2d", "1/3", "2/3", 0.127], ["O", "6g", 0.0612, 0.3572, 0.3595]], "relaxed_in": "r²SCAN+U (U = 1 eV on Cr)", "starting_structure": "a calculated one from the Open Quantum Materials Database"}, "ground_state": {"method": "r²SCAN+U", "program": "dft", "energy_above_hull_meV_per_atom": 0, "band_gap_eV": 3.41, "band_gap_with_spin_orbit_eV": 3.41, "magnetic_order": "ferromagnetic", "kind_of_order_is_decided_in_this_method": false}, "notes_on_the_results": {"notes": ["Both edges belong to the majority spin.", "The gap with spin–orbit coupling is HSE06's, less the 0.01 eV that the coupling takes from the gap in r²SCAN+U on this structure.", "The remaining notes are on the crystal's structure and ground state.", "The magnetic order is undecided, since the lowest states are too close to rank with confidence."]}, "run_times": {"this_property": ["HSE06 single point with band energies (12 atoms, 36 k-points, bands at 5 k-points, spin-polarised): 20 s on 16 vCPUs (AMD EPYC)."]}}